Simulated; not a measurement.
{"formula": "La2Fe2Ga2C", "space_group": "C2/m", "property": "orbital make-up of the electronic states", "method": {"name": "r²SCAN, with Löwdin's projections of the states", "program": "our DFT code", "known_error": "In our tests on 61 crystals, our DFT code and VASP agreed within 0.05 eV on a centre and 1 point on a share nine times in ten, but another choice of orbitals often changes a share by 10 to 60% of itself, and typically moves a centre by 0.1 eV, or by 0.3 for an early metal's d and 0.7 for a metal's p."}, "notes": ["Our DFT code projects the states on free atoms' orbitals, made orthogonal by Löwdin's method, and our own script averages over energy, so counts and shares are approximate.", "A shell's centre is the mean energy of the middle 80% of its filled states, over all its element's atoms, and its marks are the means around their 10% and 90% points. Its count includes its share of the bonds, so a formally empty shell has one too.", "Energies are from the Fermi level, and states are counted down to −12 eV, or −17 for La 5d, Ga 4s, Ga 4p and C 2p. A shell may have gaps between its marks, so its centre is a mean and needn't be a level. Weight in a distant band can pull a mark far out, and the centre too.", "Densities of states are of both spins, and are converged to about 5%, except beside narrow peaks and in dips. Those at the Fermi level are averaged over about 0.1 eV, so beside a steep edge they take in its tail.", "The rest of the states lies in shells that aren't named, such as most elements' outer s, or in no orbital, as between the atoms. Most metals' empty p shells aren't projected on, so their neighbours' counts and shares take in part of that weight.", "The d shell of La is wide enough to take in part of the neighbours' states, so its weight in the filled states and at the Fermi level can be too high.", "The f shell of La is empty in the free atom, so its count is mixed in from other states, and its weight in the filled states and at the Fermi level depends much on the projection.", "The remaining notes are on the crystal's structure and ground state.", "r²SCAN puts the magnetic metals Cr, Fe and Co too low in energy beside many of their compounds, so one that has been made can seem unstable, most of all where that element is among its competing phases.", "r²SCAN can give a metal moments that are too large, or that the real one lacks, and can choose the wrong order."], "structure": {"cell": {"a": 11.393, "b": 4.235, "c": 7.35, "beta": 130.42}, "sites": [["La", "4i", 0.4415, 0, 0.7093], ["Fe", "4i", 0.1922, 0, 0.093], ["Ga", "4i", 0.1665, 0, 0.7302], ["C", "2a", 0, 0, 0]], "relaxed_in": "r²SCAN", "starting_structure": "a calculated one from the Alexandria database"}, "values": {"filled_shells": {"La 5d": {"electrons_per_atom": 2.1, "centre_eV": -2.33, "lower_mark_eV": null, "upper_mark_eV": -0.4}, "La 4f": {"electrons_per_atom": 0.2, "centre_eV": -1.65, "lower_mark_eV": -5.1, "upper_mark_eV": -0.3}, "Fe 3d": {"electrons_per_atom": 6.6, "centre_eV": -2.53, "lower_mark_eV": -4.2, "upper_mark_eV": -0.7}, "Ga 4s": {"electrons_per_atom": 1.2, "centre_eV": -6.27, "lower_mark_eV": -7.5, "upper_mark_eV": -3.0}, "Ga 4p": {"electrons_per_atom": 2.4, "centre_eV": -1.84, "lower_mark_eV": -5.0, "upper_mark_eV": -0.4}, "C 2p": {"electrons_per_atom": 3.2, "centre_eV": -3.14, "lower_mark_eV": -4.6, "upper_mark_eV": -1.2}}, "states_at_the_fermi_level_per_eV_per_atom": 0.25, "mean_states_per_eV_per_atom_in_ranges_from_the_fermi_level": {"−1.5 to 0 eV": 0.85, "−0.3 to 0 eV": 0.5, "0 to 0.3 eV": 0.45, "0 to 1.5 eV": 0.67}, "shares_at_the_fermi_level_percent": {"Fe 3d": 48, "La 5d": 21, "Ga 4p": 20, "La 4f": 3, "C 2p": 2, "Ga 4s": 1, "the rest": 5}, "states_at_the_fermi_level_per_eV_per_atom_of_its_element": {"La 5d": 0.18, "La 4f": 0.03, "Fe 3d": 0.41, "Ga 4s": 0.007, "Ga 4p": 0.18, "C 2p": 0.035}}, "ground_state": {"method": "r²SCAN", "program": "our DFT code", "energy_above_hull_meV_per_atom": 81, "magnetic_order": "antiferromagnetic"}, "notes_on_the_results": {"notes": ["Part of La 5d lies far down, among the s bands, which pull its lower mark down to −7.4 eV, so that isn't given as a value.", "Within 1.5 eV of the Fermi level the density of states, per eV and atom and averaged over about 0.1 eV, is highest (1.24) at −0.95 eV. It stays above half of that from −2.28 to −0.33 eV, which reaches beyond those 1.5 eV. Within 1.5 eV of the Fermi level it is lowest (0.22) at +0.05 eV."]}, "run_times": {"this_property": ["Our DFT code, r²SCAN single point with density of states (7 atoms, 10×10×10 k-mesh, 18×18×18 k-mesh for the density of states, spin-polarised): 3.4 min on 16 vCPUs (AMD EPYC)."]}}